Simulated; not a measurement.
{"formula": "AuCr2S4", "space_group": "Fd-3m", "property": "Mössbauer parameters", "of": {"nucleus": "197Au"}, "method": {"name": "r²SCAN", "program": "dft", "known_error": "In our tests on ten salts, and no alloy, its splittings missed the measured ones by 0.4 mm/s on average, and by as much where they were small."}, "notes": ["The parameters are for atoms at rest. They are calculated with harder PAW data than usual. Velocities are for the γ ray of 77.3 keV.", "The hyperfine field rests on the calculated magnetic order, leaves out its orbital and dipolar parts, which can be as large, and isn't given as a value. It has hardly been tested at this nucleus, and may be several times off.", "The values leave out spin–orbit coupling.", "The remaining notes are on the crystal's structure and ground state.", "Without a U, r²SCAN can turn an insulating sulfide or selenide with moments into a metal, as r²SCAN did GaV₄S₈ in our tests, though most such metals had no gap in HSE06 either.", "r²SCAN can give a metal moments that are too large, or that the real one lacks, and can choose the wrong order."], "structure": {"origin_choice": 2, "cell": {"a": 10.095}, "sites": [["Au", "8a", 0.125, 0.125, 0.125], ["Cr", "16d", 0.5, 0.5, 0.5], ["S", "32e", 0.2633, 0.2633, 0.2633]], "relaxed_in": "r²SCAN", "starting_structure": "a guess, made by putting other elements into another crystal's structure, and relaxing or resizing it with learned potentials"}, "values": {"sites": {"Au": {"isomer_shift_mm_per_s": null, "quadrupole_splitting_mm_per_s": 0, "contact_hyperfine_field_T": null}}}, "ground_state": {"method": "r²SCAN", "program": "dft", "energy_above_hull_meV_per_atom": 58, "magnetic_order": "ferromagnetic"}, "notes_on_the_results": {"notes": ["At Au the isomer shift comes out as −0.98 mm/s.", "At Au the calculation gives a contact hyperfine field of +87.9 T, counted as positive along the crystal's net spin moment.", "By Löwdin's projections, Au's d orbitals hold 9.60 electrons. These counts move charge from anions to cations, so they compare only between sites with like neighbours, and to about 0.03 electron.", "The isomer shift is against a source in Pt, from the density at the nucleus by a straight line that is fitted to the measured shifts of 12 sites. It misses those by nearly a fifth of their range, so the shift isn't given as a value."]}, "run_times": {"this_property": ["r²SCAN single point with electric field gradients (14 atoms, 9×9×9 k-mesh, spin-polarised, 800 eV cutoff): 33 s on 16 vCPUs (AMD EPYC).", "r²SCAN single point with electric field gradients (14 atoms, 7×7×7 k-mesh, spin-polarised, 800 eV cutoff): 61 s on 4 vCPUs (AMD EPYC).", "r²SCAN single point (14 atoms, 7×7×7 k-mesh, spin-polarised): 39 s on 4 vCPUs (AMD EPYC).", "Together these used 15 vCPU-minutes."]}}